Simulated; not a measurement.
{"material": "amorphous SiO₂/largely crystalline HfO₂ with an oxide layer of 75% Ho and 25% Ti", "family": "dipole layers between amorphous silica and largely crystalline hafnia", "design": {"dopant": "Ti", "codopant": "Ho", "share": 75}, "added_cations_1e14_per_cm2": {"Ho": 5.44, "Ti": 1.81}, "method": "Learned potentials made this structure. NEP89 quenched the two films, and PET-MAD relaxed them, and then, with every mass set to 25 u, melted the middle of the stack at 5000 K, held it at 3200 K for 4.5 ps, cooled it to 1400 K in 9 ps and then to 100 K, and relaxed it. r²SCAN in our DFT code at 500 eV (PAW, Γ point, dipole correction) then relaxed it for up to 12 steps, towards 0.12 eV/Å. Atoms tagged 0 stayed where the potentials put them, and those tagged 2 moved as one body. The undoped stacks' and crystalline oxides' values were calculated beforehand in our DFT code, with the same PAW files. A threshold shift is the vacuum step of a blank, which is the same stack with a layer of HfO₂, less this stack's. The learned potential is poor for open 4f shells, so it melted Y in place of Ho, and only the DFT relaxation tells the two apart. There Ho is trivalent, with its 4f electrons held in the core, so their levels are left out of the gap.", "check_against_measurements": "This method missed its check: for six elements, differences between mean shifts were 0.32 V off, where 0.25 was allowed and predicting no change gives 0.44. That supports a large change's direction, and not its size. The other quantities are unchecked. No measured shift was compared for Ho. Measured with Ti alone, in other stacks: about +0.25 V for 1 nm of its oxide (Maeng et al., Applied Physics Letters 96, 082905, 2010).", "limits": "There is no silicon channel, gate metal or fixed charge, and the layer was put at the interface by hand. The potentials have no explicit long-range electrostatics. PET-MAD's energies favour large dipoles more than r²SCAN's do, so it probably exaggerates differences between layers. The slab's free faces can set its gap. The melt's height is fixed by an assumed volume for each oxide, which the added thickness mostly repeats.", "note": "This is one small glass. Its step scatters from glass to glass by 0.6 to 1.2 V, depending on the layer, so only the mean of many is a prediction. A state's shares are as our DFT code divides it among the atoms, and another division would give other shares.", "caution": "Some of these results are doubtful; see the notes after them.", "zero_of_the_shifts": "The blank only adds HfO₂ to HfO₂, which should shift nothing, yet its vacuum step lies 0.26 ± 0.05 V from that of the stack with no layer, for an unknown cause. So the zero of these shifts is unsure by about that much, and those from the blank were mostly more negative than the measured ones. This layer's mean shift is negative from the blank and positive from the stack with no layer, so the calculation doesn't show which way it moves a threshold.", "threshold_shift_of_all_cells_V": {"mean": -0.199, "standard_error": 0.074, "cells": 127, "mean_from_the_stack_with_no_layer": 0.061}, "r2SCAN": {"vacuum_step_hafnia_less_silica_eV": -1.386, "slab_gap_eV": 3.264, "highest_filled_state_shares": {"Si": 0.04, "O": 0.96, "Hf": 0.0, "Ho": 0.01, "Ti": 0.0}, "lowest_empty_state_shares": {"Si": 0.01, "O": 0.23, "Hf": 0.03, "Ho": 0.01, "Ti": 0.72}, "threshold_shift_V": -0.447, "largest_force_left_eV_per_angstrom": 0.582, "dopants": {"Ho": {"effective_coordination_number": 4.83, "oxygen_bond_angstrom": 2.224, "share_of_its_oxygens_on_Si": 0.46, "share_of_its_oxygens_on_Hf": 0.61}, "Ti": {"effective_coordination_number": 4.35, "oxygen_bond_angstrom": 1.881, "share_of_its_oxygens_on_Si": 0.5, "share_of_its_oxygens_on_Hf": 0.6}}, "Si_O_Si_bridges": 39, "oxygens_on_one_Si": 18, "O_O_bonds": 0}, "structure_from_the_learned_potentials": {"cell_angstrom": [10.5, 10.5, 29.0], "elements": "Si O O O O Si O Si O O O O O O O O Si O O O O Si Si O Si Si Si Si O O O O O O O O O Si O O O Si Si O O O Si O Si Si Si Si O O Si O O O O O O O Si Si O O Si Si O Si O O Hf O O O Hf O O Hf O Hf Hf Hf O O O Hf Hf Hf O O O O O O O O O O O Hf O Hf Hf O O O Hf Hf O Hf O Hf O O O O O Hf Hf O O O O O Hf O O O O Hf Hf O Hf O O O O O O O Hf Hf O O O Ho O O O Ho O Ho O O O O Ti O Ti O Ho Ho Ho", "tags": "111110011001101000000000011101110111111111001001100110110110101100000001212111111121211212121212122122221121111111212222212221112212211122221222111111111111111111111", "positions_angstrom": [[2.687, 10.456, 11.118], [8.613, 4.663, 13.667], [1.364, 10.016, 16.628], [2.223, 6.134, 12.141], [4.16, 0.065, 10.379], [8.188, 0.898, 6.745], [1.486, 5.811, 5.097], [2.679, 2.844, 12.436], [2.47, 9.207, 12.06], [5.612, 6.841, 7.093], [10.018, 4.666, 8.356], [9.416, 3.944, 11.236], [9.961, 9.286, 12.616], [2.063, 1.444, 7.716], [8.714, 8.938, 10.359], [3.98, 1.221, 5.768], [5.26, 0.381, 6.339], [0.76, 6.857, 7.412], [5.217, 0.581, 7.939], [10.128, 4.132, 5.849], [8.543, 2.496, 7.072], [6.962, 6.324, 7.892], [1.515, 7.2, 6.006], [6.756, 0.891, 5.933], [4.861, 9.972, 9.047], [2.738, 5.337, 10.859], [9.524, 2.272, 10.734], [1.402, 0.71, 15.541], [9.312, 0.175, 5.771], [6.989, 5.272, 11.664], [9.13, 6.772, 11.983], [4.344, 5.608, 10.637], [3.102, 7.544, 6.219], [0.255, 0.542, 14.396], [2.511, 3.734, 11.106], [2.637, 1.31, 11.993], [6.272, 9.442, 9.67], [1.452, 6.406, 15.727], [1.639, 10.399, 9.882], [10.378, 1.747, 9.362], [6.481, 5.471, 9.17], [6.691, 9.304, 14.108], [1.259, 4.335, 5.81], [4.125, 8.691, 8.354], [1.756, 5.733, 9.602], [7.865, 5.227, 7.026], [2.407, 1.551, 6.086], [8.402, 0.977, 13.422], [8.727, 8.386, 11.882], [0.943, 5.465, 8.233], [9.067, 4.085, 7.105], [7.74, 9.156, 9.064], [6.558, 2.718, 14.177], [0.387, 9.993, 7.636], [9.88, 0.428, 13.048], [0.267, 6.205, 14.657], [1.448, 0.438, 5.39], [8.017, 1.757, 10.763], [5.807, 8.033, 14.419], [7.754, 7.709, 8.324], [10.386, 1.477, 11.924], [8.077, 10.421, 8.091], [8.558, 5.126, 12.092], [5.817, 4.875, 10.533], [0.643, 8.482, 5.453], [5.111, 9.277, 6.014], [0.287, 9.986, 6.012], [4.492, 8.036, 6.897], [2.027, 2.975, 5.352], [0.948, 0.635, 8.637], [1.867, 4.512, 7.313], [5.619, 3.303, 10.693], [8.448, 9.631, 22.365], [1.037, 6.735, 17.236], [4.567, 9.624, 23.851], [3.581, 4.46, 18.247], [2.427, 2.644, 17.914], [3.452, 9.692, 20.19], [6.062, 2.54, 19.423], [2.149, 5.931, 18.714], [5.792, 0.233, 13.957], [4.838, 7.832, 19.611], [0.613, 0.869, 23.462], [4.63, 0.772, 15.684], [7.333, 0.882, 22.082], [5.982, 5.941, 19.667], [8.605, 6.094, 20.19], [5.864, 0.877, 23.476], [7.431, 6.112, 18.09], [3.205, 6.115, 22.371], [3.764, 0.934, 17.996], [1.758, 9.617, 23.889], [8.673, 9.523, 20.309], [4.567, 6.118, 23.853], [3.502, 6.121, 20.268], [1.759, 6.114, 23.89], [1.111, 4.025, 18.736], [7.012, 6.13, 23.903], [1.762, 2.616, 23.889], [0.635, 6.275, 19.934], [4.617, 4.374, 21.888], [0.615, 7.867, 23.466], [4.613, 0.872, 21.89], [0.614, 4.367, 23.465], [7.663, 2.685, 18.067], [8.499, 2.934, 15.874], [4.57, 2.626, 23.844], [6.442, 4.227, 17.299], [6.904, 4.544, 15.323], [9.724, 7.883, 19.764], [3.829, 2.738, 16.135], [4.786, 0.865, 19.785], [3.271, 7.804, 18.276], [9.932, 4.516, 19.787], [9.86, 0.881, 21.878], [8.881, 2.718, 20.068], [9.864, 7.876, 21.882], [4.617, 7.866, 21.893], [9.817, 9.63, 23.836], [5.864, 4.377, 23.478], [8.45, 6.13, 22.371], [4.922, 5.139, 15.059], [7.335, 7.878, 22.085], [7.013, 2.628, 23.898], [7.01, 9.628, 23.895], [5.911, 7.545, 17.833], [4.856, 4.271, 19.77], [5.875, 9.703, 19.414], [2.086, 0.867, 22.074], [9.818, 6.125, 23.844], [8.493, 0.85, 18.04], [8.448, 2.631, 22.367], [3.203, 9.618, 22.372], [1.437, 1.18, 18.895], [2.26, 9.795, 18.39], [0.662, 9.191, 19.335], [9.862, 4.379, 21.882], [2.091, 7.866, 22.081], [7.335, 4.384, 22.087], [2.087, 4.366, 22.076], [3.535, 2.614, 20.197], [9.821, 2.627, 23.838], [5.866, 7.874, 23.48], [3.203, 2.618, 22.367], [7.556, 6.199, 16.064], [2.103, 4.869, 15.809], [7.43, 8.91, 12.686], [4.611, 7.441, 15.983], [8.56, 7.826, 18.132], [4.097, 3.092, 13.242], [4.898, 9.566, 16.51], [9.947, 0.706, 19.647], [1.701, 3.351, 13.654], [10.487, 3.961, 14.836], [2.848, 0.591, 14.849], [6.435, 1.404, 16.614], [2.523, 7.438, 15.075], [7.674, 9.832, 15.329], [7.572, 1.491, 15.06], [8.799, 4.462, 18.149], [3.525, 3.942, 14.853], [1.159, 2.179, 16.279], [7.154, 9.555, 17.528], [1.393, 7.74, 13.094], [6.295, 1.85, 12.042]]}, "structure_after_r2SCAN": {"cell_angstrom": [10.5, 10.5, 29.0], "elements": "Si O O O O Si O Si O O O O O O O O Si O O O O Si Si O Si Si Si Si O O O O O O O O O Si O O O Si Si O O O Si O Si Si Si Si O O Si O O O O O O O Si Si O O Si Si O Si O O Hf O O O Hf O O Hf O Hf Hf Hf O O O Hf Hf Hf O O O O O O O O O O O Hf O Hf Hf O O O Hf Hf O Hf O Hf O O O O O Hf Hf O O O O O Hf O O O O Hf Hf O Hf O O O O O O O Hf Hf O O O Ho O O O Ho O Ho O O O O Ti O Ti O Ho Ho Ho", "tags": "111110011001101000000000011101110111111111001001100110110110101100000001212111111121211212121212122122221121111111212222212221112212211122221222111111111111111111111", "positions_angstrom": [[2.681, 10.454, 11.097], [8.67, 4.281, 13.397], [1.15, 9.802, 16.39], [2.355, 6.076, 12.141], [4.196, 0.102, 10.392], [8.188, 0.898, 6.745], [1.486, 5.811, 5.097], [2.509, 2.852, 12.347], [2.509, 9.182, 12.012], [5.612, 6.841, 7.093], [10.018, 4.666, 8.356], [9.393, 3.769, 10.968], [9.962, 9.01, 12.466], [2.063, 1.444, 7.716], [8.815, 8.876, 10.238], [3.98, 1.221, 5.768], [5.26, 0.381, 6.339], [0.76, 6.857, 7.412], [5.217, 0.581, 7.939], [10.128, 4.132, 5.849], [8.543, 2.496, 7.072], [6.962, 6.324, 7.892], [1.515, 7.2, 6.006], [6.756, 0.891, 5.933], [4.861, 9.972, 9.047], [2.724, 5.279, 10.801], [9.48, 2.138, 10.568], [1.249, 0.507, 15.312], [9.312, 0.175, 5.771], [6.962, 5.03, 11.603], [9.16, 6.499, 11.727], [4.332, 5.422, 10.553], [3.102, 7.544, 6.219], [0.046, 0.379, 14.208], [2.304, 3.712, 11.007], [2.533, 1.313, 11.929], [6.298, 9.496, 9.691], [1.413, 6.352, 15.584], [1.664, 10.37, 9.845], [10.379, 1.732, 9.239], [6.49, 5.444, 9.152], [6.59, 8.876, 13.715], [1.259, 4.335, 5.81], [4.125, 8.691, 8.354], [1.747, 5.784, 9.589], [7.865, 5.227, 7.026], [2.407, 1.551, 6.086], [8.232, 0.506, 12.961], [8.774, 8.109, 11.667], [0.943, 5.465, 8.233], [9.067, 4.085, 7.105], [7.757, 9.155, 9.039], [6.465, 2.305, 13.722], [0.387, 9.993, 7.636], [9.794, 0.17, 12.802], [0.262, 5.932, 14.568], [1.448, 0.438, 5.39], [7.99, 1.604, 10.482], [5.654, 7.662, 14.044], [7.754, 7.709, 8.324], [10.302, 1.272, 11.736], [8.077, 10.421, 8.091], [8.565, 4.884, 11.882], [5.804, 4.711, 10.438], [0.643, 8.482, 5.453], [5.111, 9.277, 6.014], [0.287, 9.986, 6.012], [4.492, 8.036, 6.897], [2.027, 2.975, 5.352], [0.948, 0.635, 8.637], [1.867, 4.512, 7.313], [5.612, 3.125, 10.456], [8.84, 9.161, 21.677], [0.996, 6.623, 17.116], [4.96, 9.154, 23.163], [3.932, 4.037, 17.678], [2.743, 2.228, 17.552], [3.851, 9.226, 19.508], [6.472, 2.034, 18.924], [2.487, 5.484, 18.184], [5.718, -0.182, 13.596], [5.161, 7.408, 19.002], [1.006, 0.4, 22.774], [4.527, 0.358, 15.296], [7.725, 0.412, 21.394], [6.337, 5.618, 19.111], [8.966, 5.637, 19.458], [6.257, 0.407, 22.787], [7.751, 5.73, 17.54], [3.598, 5.645, 21.683], [4.077, 0.58, 17.437], [2.151, 9.147, 23.201], [9.087, 9.026, 19.562], [4.96, 5.649, 23.165], [3.886, 5.654, 19.628], [2.152, 5.644, 23.202], [1.466, 3.621, 18.24], [7.405, 5.661, 23.215], [2.155, 2.146, 23.201], [1.02, 5.749, 19.515], [5.01, 3.905, 21.2], [1.008, 7.398, 22.778], [5.006, 0.402, 21.202], [1.007, 3.897, 22.777], [8.015, 2.231, 17.543], [8.417, 2.492, 15.4], [4.963, 2.157, 23.156], [6.663, 3.832, 17.049], [6.94, 4.088, 14.88], [10.267, 7.4, 19.029], [3.879, 2.391, 15.676], [5.183, 0.43, 19.145], [3.522, 7.28, 17.74], [10.265, 4.077, 19.133], [10.253, 0.412, 21.19], [9.236, 2.266, 19.372], [10.257, 7.406, 21.194], [5.01, 7.397, 21.205], [10.21, 9.161, 23.148], [6.257, 3.907, 22.789], [8.843, 5.661, 21.683], [5.059, 4.843, 14.819], [7.728, 7.409, 21.397], [7.406, 2.158, 23.209], [7.403, 9.158, 23.206], [6.208, 7.169, 17.167], [5.324, 3.852, 19.043], [6.259, 9.256, 18.814], [2.479, 0.397, 21.386], [10.211, 5.655, 23.156], [8.82, 0.43, 17.383], [8.841, 2.162, 21.678], [3.596, 9.148, 21.684], [1.879, 0.72, 18.5], [2.647, 9.366, 17.727], [1.167, 8.772, 18.895], [10.255, 3.909, 21.194], [2.484, 7.396, 21.393], [7.728, 3.914, 21.399], [2.48, 3.897, 21.388], [3.927, 2.201, 19.526], [10.213, 2.157, 23.15], [6.259, 7.404, 22.792], [3.596, 2.149, 21.679], [7.882, 5.61, 15.533], [2.438, 5.045, 15.795], [7.376, 8.462, 12.353], [4.517, 6.985, 15.611], [8.918, 7.38, 17.481], [3.986, 3.166, 12.989], [4.316, 9.106, 16.105], [10.352, 0.204, 18.958], [1.626, 3.317, 13.644], [10.298, 3.796, 14.909], [2.679, 0.332, 14.587], [6.453, 0.89, 16.184], [2.364, 7.473, 14.9], [7.589, 9.366, 14.92], [7.444, 1.033, 14.61], [9.277, 4.012, 17.348], [3.539, 3.797, 14.648], [1.122, 1.962, 16.068], [7.643, 9.077, 17.126], [1.393, 7.696, 12.939], [6.212, 1.467, 11.588]]}, "notes_on_the_results": {"known_limit": "Where our DFT code holds a lanthanide's 4f shell in the core, it uses pslibrary's PAW files with an added f projector. That projector was set by agreement with VASP, so a repeat in VASP isn't wholly independent. "}, "run_times": ["melt and quench of 2 cells with the learned potential PET-MAD, 64 runs (165 atoms): 2,099 to 6,058 s each on 4 vCPUs (AMD EPYC, Intel Xeon).", "r²SCAN relaxation in our DFT code, 128 runs (165 atoms): 140 to 911 s each on 16 vCPUs (AMD EPYC, Intel Xeon).", "HSE06 single point in our DFT code, 4 runs (165 atoms): 481 to 736 s each on 16 vCPUs (AMD EPYC)."]}